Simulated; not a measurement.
{"film": "amorphous In–Ga–Zn oxide (In:Ga:Zn = 1:4:1)", "defect": "one added H", "series": "Added H atoms in amorphous In–Ga–Zn oxide (In:Ga:Zn = 1:4:1), from site to site", "method": "Plane-wave PAW DFT in our DFT code, at the one k-point (¼, ¼, ¼) and at the film's own fixed lattice. r²SCAN found the structures, with the middle of a smooth cutoff at 330 eV in the searches and then at 540 eV. HSE06, DD-PBE0 and HISS are single points at those structures, at 510 eV. DD-PBE0 has 1/ε∞ = 0.294 of exact exchange, by the film's calculated ε∞, and HISS is a double range-separated hybrid. An even number of electrons was relaxed without spin, and then tested for a lower magnetic state in r²SCAN, but in the hybrids only at saddles with a narrow gap. \"HSE06, relaxed\" is no single point, but has each structure converged again in HSE06. At each charge DFT relaxed starting structures about the site, and for a full shell that stayed there a learned potential proposed more. The lowest form at the site was taken, which needn't be the lowest in the cell. Where hops were searched, it then settled, step by step, into any lower minimum that it reaches with its electrons kept, either over less than 0.2 eV or, if that minimum is no hop away, by a way no higher than its lowest hop. Values are for the settled form unless they say otherwise. H was searched throughout one sphere, of radius 3.5 Å about an O, so its forms lie at different places. At +1 it's a hydroxyl. At −1 it was searched as H⁻ on metal, and separately as a hydroxyl beside two electrons that metals trap within 4.2 Å of the H, and a level takes the lower of those in each method unless it says otherwise. That second search mostly began by drawing two metals together as the O between them made way. It had no learned potential, hops or settling, so how fast its form arises is unknown, and charge 0 wasn't started from it. A hop moves an O or H by over 1.5 Å to another site, or changes what an H is bonded to. It keeps any trapped electrons at every minimum and saddle on its way, and in r²SCAN has a barrier back of at least 0.15 eV. Its barrier is r²SCAN's highest saddle over the start, with no zero-point energy or correction for images. Where it has several, those within 0.1 eV of that one were tested too, and some lower ones, as where its prefactor is large. Its rate adds the waiting time over any of them that lengthens the wait by a quarter or more in some method. An untested one may still be the slowest. A rate is along that one way, and counts no time in any minimum but the start. A hop's end may fall further. A single hop may be undone, so these aren't the activation energies of diffusion. Climbing-image nudged elastic bands (NEBs) ran towards the likeliest neighbouring minima. A saddle was sought at each hump, and any that converged was relaxed down both sides, until saddles, or NEBs with no hump, joined the two ends, or a few rounds had run. The lowest hops found are given, with each sort of end in turn. Rates are from harmonic transition-state theory with quantum modes and no thermal expansion, times Skodje and Truhlar's tunnelling factor for a parabolic barrier. A prefactor is one saddle's rate divided by exp(−barrier/kT), so it includes the zero-point energy, which the barrier leaves out. Every method's rate has r²SCAN's prefactor, in which any other mode within 15 cm⁻¹ of zero counts as 15. The modes are the whole cell's, at the lower cutoff. Structures and charges are r²SCAN's. In, Ga and Zn count as bonded to O within 2.65, 2.35 and 2.5 Å, and to H within 2.45, 2.2 and 2.25. A bond to O is broken or made if it passes that by 0.15 Å on both sides. Coordinates are in Å from the O, the vacant site, the H or the middle of two H.", "film's_making": "The film is modelled by 8 cubic, periodic and stoichiometric cells of 174 atoms, with no surface and no hydrogen of their own. A learned potential cooled each from a melt, at 10 K/ps from 1,900 to 700 K, at no pressure. r²SCAN relaxed the cells to zero pressure, though a cube keeps a shear stress of about 1 GPa, and aged them: it put a vacancy (neutral, and +2) or a proton at each O, or a hydride beside each metal atom, relaxed, undid that and relaxed again, and kept any form that was over 0.04 eV lower with no O–O or metal–metal bond. A wider search can still find lower ones. A sputtered or ALD film isn't made so, and its structure may differ.", "known_errors": "At 34 sites r²SCAN's search was repeated with twice the effort and another seed. Of their 50 lowest barriers, 37 stayed within 0.05 eV. The rest moved by a median of 24%, and three several-fold, mostly as the defect began in another form. At the full cutoff and with opposite finite differences, 12 hops' r²SCAN prefactors moved by 0.08 of a decade (root mean square; 20%), but the harmonic approximation itself wasn't tested. Converged again in cells eight times as large, in r²SCAN at the lower cutoff, 61 barriers moved by 0.10 eV (root mean square; 12% of their mean), and most where the defect rearranges the film widely. Nine more had saddles whose filled level lay over r²SCAN's conduction edge or within 0.3 eV of it, and at least four of those ionised. Even with their electrons kept at the defect, the nine fell by 25% on average (17% in HSE06 at those structures), and two by over 75%. At the same structures, 31 r²SCAN barriers differed in VASP by 0.05 eV (root mean square; 6%). Against the RPA at the same structures, 36 barriers of defects with H were on average 12% lower in r²SCAN, and 7 to 8% in HSE06 and DD-PBE0, while HISS's scattered by 12%. For 24 of bare vacancies, the root mean square difference was 5% in HSE06 and DD-PBE0, 10% in r²SCAN and 14% in HISS. ", "lab_check": "We found no measurement of single hops in a film, or of H⁻'s, so only H⁺'s long-range diffusion was tested. For H⁺ in crystalline In₂O₃, HSE06's diffusivity at 450 °C was 6 times the measured one, within our bar of 30 times, but its activation energy was 44% (0.21 eV) too high, which misses our bar of 25%. In amorphous InGaZnO₄, HSE06's diffusivity (a geometric mean of eight cells) was off from four measured ones by a factor of 12 (from the logarithms' root mean square), within the bar of 30, being about 12 times too low at 100 °C and 19 times too high at 400. Its activation energy was 54% (0.44 eV) over the slope through those four, which misses the bar of 25%, and the other methods' were 46 to 68% over. The search was widened after the first comparison, in which HSE06 had a factor of 14 and 61%. The four are from one study, by way of a later paper's figure, of films rich in H whose ratio we took to be 1:1:1, and don't lie on one line: deuterium's slope up to 200 °C is 0.89 eV, and H's from 300 °C is 1.29. In crystalline ZnO, where we set no bar as measured slopes disagree, HSE06's diffusivity at 300 °C was about 85 times two measured ones, which traps may lower. Models of films' anneals and transistors' drift that were built on like calculations have missed their tests against measurements.", "cell": {"atoms": "In12 Ga48 Zn12 O102", "side_Å": 12.86, "film's_density_g/cm³": 5.53}, "site": "cell 5, site 144, an O that was chosen at random, apart from its cell's others", "charges": [{"charge": "+1", "start": {"hydrogen_is": "a hydroxyl", "hydrogen": [{"nearest_O_Å": 0.989, "next_O_Å": 1.72, "between_those_O_Å": 2.7, "nearest_O's_metals": "Ga at 1.91 Å (4 O), Zn at 2.19 Å (4 O), In at 2.37 Å (6 O)", "Bader_charge_e": 0.6}]}, "search": "18 relaxations at neighbouring places, 34 NEBs and 47 saddles", "hops": [{"hop": "the proton moves to another O", "saddles_on_the_way": 2, "H_moves_Å": [3.34], "film's_change": {"furthest_move": "Zn by 1.00 Å", "move_over_0.5_Å": "1 Zn and 1 In", "bonds_broken": "2 In–O and 1 Zn–O", "bonds_made": "2 In–O and 2 Zn–O"}, "saddle": {"its_unstable_mode_moves_most": "H", "hydrogen": [{"nearest_O_Å": 1.161, "next_O_Å": 1.27, "between_those_O_Å": 2.41, "nearest_O's_metals": "Ga at 1.90 Å (4 O), Zn at 2.04 Å (4 O), Zn at 2.08 Å (5 O)", "Bader_charge_e": 0.62}], "atoms_within_3.5_Å_of_the_moving_H_xyz": "H 0.00 0.00 0.00; O -0.55 0.97 -0.33; O 0.85 -0.94 0.11; Zn 0.25 0.36 -2.11; In 1.78 -0.05 1.80; Ga -0.01 2.43 0.74; Zn -2.51 0.31 -0.32; O -0.25 0.34 2.62; O 1.67 2.01 1.30; O -2.49 -1.32 1.07; O 0.00 -1.45 -2.78; O -2.42 -0.73 -2.01; In 1.50 -2.87 0.26; Ga -1.80 -0.66 2.64; Zn 2.95 -0.25 -1.39; O 2.04 1.02 -2.45", "imaginary_wavenumber_cm⁻¹": 517}, "end": {"hydrogen_is": "a hydroxyl", "hydrogen": [{"nearest_O_Å": 0.974, "next_O_Å": 2.16, "between_those_O_Å": 3.13, "nearest_O's_metals": "In at 2.09 Å (5 O), In at 2.21 Å (6 O)", "Bader_charge_e": 0.6}]}, "end_over_the_start_eV": {"r²SCAN": 0.02, "HSE06": 0.1, "DD-PBE0": 0.13, "HISS": 0.21, "HSE06, relaxed": 0.09}, "barrier_eV": {"r²SCAN": 0.57, "HSE06": 0.65, "DD-PBE0": 0.7, "HISS": 0.84, "HSE06, relaxed": 0.64}, "barrier's_range_across_methods": {"eV": 0.27, "percent_of_their_mean": 40}, "zero-point_change_eV": -0.18, "other_saddles_that_slow_it": [{"over_r²SCAN's_highest_eV": {"r²SCAN": -0.14, "HSE06": -0.22, "DD-PBE0": -0.26, "HISS": -0.36}, "imaginary_wavenumber_cm⁻¹": 576, "zero-point_change_eV": -0.11, "prefactor_THz": {"100 °C": 96.0, "250 °C": 39.0, "400 °C": 24.0}}], "rates": {"100 °C": {"prefactor_THz": 3200.0, "log10_of_the_rate_per_second": {"r²SCAN": 7.6, "HSE06": 6.8, "DD-PBE0": 6.0, "HISS": 4.1, "HSE06, relaxed": 6.8}, "range_in_decades": 3.5, "H's_rate_over_D's": 3.3}, "250 °C": {"prefactor_THz": 960.0, "log10_of_the_rate_per_second": {"r²SCAN": 9.2, "HSE06": 8.7, "DD-PBE0": 8.2, "HISS": 6.8, "HSE06, relaxed": 8.7}, "range_in_decades": 2.3, "H's_rate_over_D's": 2.3}, "400 °C": {"prefactor_THz": 530.0, "log10_of_the_rate_per_second": {"r²SCAN": 10.0, "HSE06": 9.7, "DD-PBE0": 9.4, "HISS": 8.4, "HSE06, relaxed": 9.7}, "range_in_decades": 1.6, "H's_rate_over_D's": 2.0}}, "notes": ["Its rates, and H's over D's (in r²SCAN), count the other saddle given too, while the barrier and the prefactor beside them are those of r²SCAN's highest alone. A height over it is from single points at both saddles, as the search left them, with spin tested only at a narrow gap. Relaxed HSE06 takes HSE06's."]}, {"hop": "the proton moves to another O", "saddles_on_the_way": 3, "at_the_highest": "a rearrangement on the way", "H_moves_Å": [3.58], "film's_change": {"furthest_move": "Ga by 1.18 Å", "move_over_0.5_Å": "1 Ga and 1 Zn", "bonds_broken": "2 Ga–O and 1 Zn–O", "bonds_made": "1 Ga–O and 1 Zn–O"}, "saddle": {"its_unstable_mode_moves_most": "Ga", "hydrogen": [{"nearest_O_Å": 0.98, "next_O_Å": 1.76, "between_those_O_Å": 2.74, "nearest_O's_metals": "Ga at 1.89 Å (4 O), Zn at 2.10 Å (4 O)", "Bader_charge_e": 0.58}], "moving_O's_metals": "Ga at 1.82 Å (4 O), In at 2.05 Å (5 O)", "atoms_within_3.5_Å_of_the_moving_O_xyz": "O 0.00 0.00 0.00; Ga -1.63 0.75 -0.34; In 1.15 1.08 1.32; Ga 1.04 -0.47 -2.25; O 1.60 1.23 -1.99; O 1.33 -2.06 -1.42; O -1.21 2.31 -1.21; O -2.63 -0.65 -0.99; Zn 0.51 -2.91 0.31; O 0.57 -0.26 2.97; O 3.00 0.41 0.74; O -2.67 1.16 1.14; O -0.73 -0.66 -3.00; Ga -1.65 -1.93 -2.00; O -0.28 2.50 2.08; O -0.72 -2.58 1.97; O -1.29 -3.19 -0.58", "imaginary_wavenumber_cm⁻¹": 91}, "end": {"hydrogen_is": "a hydroxyl", "hydrogen": [{"nearest_O_Å": 0.975, "next_O_Å": 1.98, "between_those_O_Å": 2.95, "nearest_O's_metals": "Ga at 1.94 Å (5 O), In at 2.23 Å (6 O), In at 2.43 Å (5 O)", "Bader_charge_e": 0.61}]}, "end_over_the_start_eV": {"r²SCAN": 0.12, "HSE06": 0.14, "DD-PBE0": 0.14, "HISS": 0.14, "HSE06, relaxed": 0.14}, "barrier_eV": {"r²SCAN": 0.7, "HSE06": 0.69, "DD-PBE0": 0.71, "HISS": 0.79, "HSE06, relaxed": 0.69}, "barrier's_range_across_methods": {"eV": 0.1, "percent_of_their_mean": 14}, "zero-point_change_eV": -0.05, "other_saddles_that_slow_it": [{"over_r²SCAN's_highest_eV": {"r²SCAN": -0.09, "HSE06": -0.11, "DD-PBE0": -0.14, "HISS": -0.21}, "imaginary_wavenumber_cm⁻¹": 265, "zero-point_change_eV": -0.03, "prefactor_THz": {"100 °C": 60.0, "250 °C": 64.0, "400 °C": 67.0}}], "rates": {"100 °C": {"prefactor_THz": 100.0, "log10_of_the_rate_per_second": {"r²SCAN": 4.6, "HSE06": 4.7, "DD-PBE0": 4.4, "HISS": 3.4, "HSE06, relaxed": 4.7}, "range_in_decades": 1.3, "H's_rate_over_D's": 0.9}, "250 °C": {"prefactor_THz": 97.0, "log10_of_the_rate_per_second": {"r²SCAN": 7.2, "HSE06": 7.3, "DD-PBE0": 7.1, "HISS": 6.4, "HSE06, relaxed": 7.3}, "range_in_decades": 0.9, "H's_rate_over_D's": 1.0}, "400 °C": {"prefactor_THz": 96.0, "log10_of_the_rate_per_second": {"r²SCAN": 8.7, "HSE06": 8.8, "DD-PBE0": 8.6, "HISS": 8.1, "HSE06, relaxed": 8.8}, "range_in_decades": 0.7, "H's_rate_over_D's": 1.0}}, "notes": ["Its rates, and H's over D's (in r²SCAN), count the other saddle given too, while the barrier and the prefactor beside them are those of r²SCAN's highest alone. A height over it is from single points at both saddles, as the search left them, with spin tested only at a narrow gap. Relaxed HSE06 takes HSE06's."]}, {"hop": "the proton moves to another O", "saddles_on_the_way": 3, "H_moves_Å": [2.9], "film's_change": {"furthest_move": "Ga by 1.09 Å", "move_over_0.5_Å": "1 Ga and 2 Zn", "bonds_broken": "1 Ga–O and 1 Zn–O", "bonds_made": "1 Ga–O and 1 Zn–O"}, "saddle": {"its_unstable_mode_moves_most": "H", "hydrogen": [{"nearest_O_Å": 1.208, "next_O_Å": 1.23, "between_those_O_Å": 2.4, "nearest_O's_metals": "Ga at 1.83 Å (4 O), Ga at 2.02 Å (5 O), Zn at 2.20 Å (4 O)", "Bader_charge_e": 0.6}], "atoms_within_3.5_Å_of_the_moving_H_xyz": "H 0.00 0.00 0.00; O 0.44 0.03 1.12; O -0.72 0.28 -0.96; Zn -1.22 1.42 0.72; Ga -0.26 -1.56 1.71; O 0.99 -1.90 -1.10; In 1.28 -0.06 -2.08; Ga -2.28 -0.74 -0.93; O -1.75 -1.84 0.52; O 2.55 0.76 -0.49; Ga 2.45 0.16 1.32; O -0.18 2.99 0.82; O 1.06 2.01 -2.40; O 2.50 -1.71 1.43; O -3.38 0.65 -0.28; O -2.36 1.15 2.26", "imaginary_wavenumber_cm⁻¹": 828}, "end": {"hydrogen_is": "a hydroxyl", "hydrogen": [{"nearest_O_Å": 0.994, "next_O_Å": 1.8, "between_those_O_Å": 2.75, "nearest_O's_metals": "Ga at 1.86 Å (4 O), Ga at 2.11 Å (5 O), Zn at 2.14 Å (4 O)", "Bader_charge_e": 0.61}]}, "end_over_the_start_eV": {"r²SCAN": 0.61, "HSE06": 0.6, "DD-PBE0": 0.6, "HISS": 0.61, "HSE06, relaxed": 0.6}, "barrier_eV": {"r²SCAN": 0.77, "HSE06": 0.76, "DD-PBE0": 0.77, "HISS": 0.83, "HSE06, relaxed": 0.76}, "barrier's_range_across_methods": {"eV": 0.07, "percent_of_their_mean": 9}, "zero-point_change_eV": -0.15, "other_saddles_that_slow_it": [{"over_r²SCAN's_highest_eV": {"r²SCAN": -0.07, "HSE06": -0.07, "DD-PBE0": -0.06, "HISS": -0.04}, "imaginary_wavenumber_cm⁻¹": 91, "zero-point_change_eV": -0.05, "prefactor_THz": {"100 °C": 100.0, "250 °C": 97.0, "400 °C": 96.0}}, {"over_r²SCAN's_highest_eV": {"r²SCAN": -0.16, "HSE06": -0.19, "DD-PBE0": -0.2, "HISS": -0.26}, "imaginary_wavenumber_cm⁻¹": 265, "zero-point_change_eV": -0.03, "prefactor_THz": {"100 °C": 60.0, "250 °C": 64.0, "400 °C": 67.0}}], "rates": {"100 °C": {"prefactor_THz": 4300.0, "log10_of_the_rate_per_second": {"r²SCAN": 4.5, "HSE06": 4.7, "DD-PBE0": 4.4, "HISS": 3.4, "HSE06, relaxed": 4.7}, "range_in_decades": 1.3, "H's_rate_over_D's": 1.3}, "250 °C": {"prefactor_THz": 1600.0, "log10_of_the_rate_per_second": {"r²SCAN": 7.1, "HSE06": 7.2, "DD-PBE0": 7.1, "HISS": 6.4, "HSE06, relaxed": 7.3}, "range_in_decades": 0.9, "H's_rate_over_D's": 1.2}, "400 °C": {"prefactor_THz": 970.0, "log10_of_the_rate_per_second": {"r²SCAN": 8.6, "HSE06": 8.7, "DD-PBE0": 8.5, "HISS": 8.0, "HSE06, relaxed": 8.7}, "range_in_decades": 0.7, "H's_rate_over_D's": 1.2}}, "notes": ["Its rates, and H's over D's (in r²SCAN), count the other saddles given too, while the barrier and the prefactor beside them are those of r²SCAN's highest alone. A height over it is from single points at both saddles, as the search left them, with spin tested only at a narrow gap. Relaxed HSE06 takes HSE06's."]}]}, {"charge": "−1", "start": {"hydrogen_is": "H on metal", "hydrogen": [{"nearest_O_Å": 2.407, "its_metals": "Zn at 1.65 Å (4 O), Zn at 1.69 Å (3 O)", "Bader_charge_e": -0.42}]}, "search": "22 relaxations at neighbouring places, 19 NEBs and 20 saddles", "ionising": "It can give electrons to the conduction band, as it becomes a hydroxyl. In r²SCAN the lowest such way found has its top 1.24 eV over the start. That is only an upper bound, and has no rate, since the band lies well over its true edge at this k-point.", "hops": [{"hop": "H moves among the metals", "saddles_on_the_way": 2, "H_moves_Å": [3.0], "film's_change": {"furthest_move": "O by 1.50 Å", "move_over_0.5_Å": "2 O", "bonds_broken": "1 Ga–O", "bonds_made": "1 Zn–O"}, "saddle": {"its_unstable_mode_moves_most": "H", "hydrogen": [{"nearest_O_Å": 2.121, "its_metals": "Ga at 1.57 Å (4 O), Zn at 2.00 Å (4 O)", "Bader_charge_e": -0.43}], "atoms_within_3.5_Å_of_the_moving_H_xyz": "H 0.00 0.00 0.00; Ga -1.04 1.17 -0.06; Zn -0.81 -1.50 1.06; O 1.11 -1.81 0.11; O -2.26 -0.51 0.18; O 0.25 1.92 -1.48; Ga 0.46 -1.81 -1.68; O 2.06 1.21 0.79; Ga 2.51 -0.56 0.57; O -0.53 2.20 1.45; Ga 1.86 2.37 -0.64; O 1.42 -0.61 -2.69; O -0.36 -1.46 2.91; O -1.25 -1.98 -2.32; Ga 0.70 1.12 -3.11; O -2.47 2.17 -0.82; In 1.22 1.96 2.60", "imaginary_wavenumber_cm⁻¹": 178}, "end": {"hydrogen_is": "H on metal", "hydrogen": [{"nearest_O_Å": 2.272, "its_metals": "Ga at 1.66 Å (4 O), Ga at 1.76 Å (4 O)", "Bader_charge_e": -0.47}]}, "end_over_the_start_eV": {"r²SCAN": 0.56, "HSE06": 0.51, "DD-PBE0": 0.51, "HISS": 0.5, "HSE06, relaxed": 0.52}, "barrier_eV": {"r²SCAN": 0.79, "HSE06": 0.72, "DD-PBE0": 0.71, "HISS": 0.69, "HSE06, relaxed": 0.72}, "barrier's_range_across_methods": {"eV": 0.1, "percent_of_their_mean": 13}, "zero-point_change_eV": 0.01, "other_saddles_that_slow_it": [{"over_r²SCAN's_highest_eV": {"r²SCAN": -0.14, "HSE06": -0.04, "DD-PBE0": -0.01, "HISS": 0.07}, "imaginary_wavenumber_cm⁻¹": 60, "zero-point_change_eV": -0.02, "prefactor_THz": {"100 °C": 2.0, "250 °C": 1.7, "400 °C": 1.6}}], "rates": {"100 °C": {"prefactor_THz": 2.1, "log10_of_the_rate_per_second": {"r²SCAN": 1.6, "HSE06": 2.5, "DD-PBE0": 2.6, "HISS": 1.9, "HSE06, relaxed": 2.5}, "range_in_decades": 0.9, "H's_rate_over_D's": 1.1}, "250 °C": {"prefactor_THz": 2.4, "log10_of_the_rate_per_second": {"r²SCAN": 4.7, "HSE06": 5.3, "DD-PBE0": 5.3, "HISS": 4.8, "HSE06, relaxed": 5.2}, "range_in_decades": 0.6, "H's_rate_over_D's": 1.1}, "400 °C": {"prefactor_THz": 2.6, "log10_of_the_rate_per_second": {"r²SCAN": 6.4, "HSE06": 6.8, "DD-PBE0": 6.8, "HISS": 6.4, "HSE06, relaxed": 6.8}, "range_in_decades": 0.4, "H's_rate_over_D's": 1.1}}, "notes": ["Its rates, and H's over D's (in r²SCAN), count the other saddle given too, while the barrier and the prefactor beside them are those of r²SCAN's highest alone. A height over it is from single points at both saddles, as the search left them, with spin tested only at a narrow gap. Relaxed HSE06 takes HSE06's."]}, {"hop": "from H on metal to a hydroxyl", "saddles_on_the_way": 1, "H_moves_Å": [1.64], "film's_change": {"furthest_move": "O by 0.69 Å", "move_over_0.5_Å": "2 O and 1 In", "bonds_broken": "2 In–O, 1 Ga–O and 1 Zn–O", "bonds_made": "2 In–O and 1 Zn–O"}, "saddle": {"its_unstable_mode_moves_most": "H", "hydrogen": [{"nearest_O_Å": 1.259, "next_O_Å": 2.79, "between_those_O_Å": 3.49, "nearest_O's_metals": "Ga at 1.86 Å (4 O), Ga at 2.22 Å (5 O), In at 2.34 Å (5 O)", "Bader_charge_e": 0.11}], "atoms_within_3.5_Å_of_the_moving_H_xyz": "H 0.00 0.00 0.00; O 0.45 0.45 -1.09; Zn 0.87 -0.96 1.19; Zn -1.50 -0.62 1.21; Ga 0.84 2.17 -0.48; In -1.28 -0.72 -2.13; O -1.88 -2.04 -0.34; Ga 2.00 -0.98 -1.77; O 2.69 -0.96 0.03; O -2.62 0.72 -1.24; O 0.86 -2.91 0.66; O 0.52 -1.51 -2.74; O -0.71 3.07 -0.97; O 1.28 2.86 1.18; O -2.72 0.65 2.01; O 1.45 -0.95 2.98; Ga -0.60 -3.38 -0.38", "imaginary_wavenumber_cm⁻¹": 1197}, "end": {"hydrogen_is": "a hydroxyl", "hydrogen": [{"nearest_O_Å": 1.013, "next_O_Å": 2.71, "between_those_O_Å": 2.54, "nearest_O's_metals": "Ga at 1.88 Å (4 O), In at 2.45 Å (5 O)", "Bader_charge_e": 0.46}], "trapped_electrons": {"of_the_highest_filled_level": "Zn with 3 O has 18% (and gains 0.57 e), Zn with 3 O has 15% (and gains 0.38 e)", "closest_of_those_metals": "Zn–Zn at 2.39 Å, against 3.01 in the perfect film"}}, "end_over_the_start_eV": {"r²SCAN": 1.04, "HSE06": 1.12, "DD-PBE0": 1.21, "HISS": 1.41, "HSE06, relaxed": 1.11}, "barrier_eV": {"r²SCAN": 1.24, "HSE06": 1.3, "DD-PBE0": 1.36, "HISS": 1.49, "HSE06, relaxed": 1.3}, "barrier's_range_across_methods": {"eV": 0.25, "percent_of_their_mean": 19}, "zero-point_change_eV": -0.08, "rates": {"100 °C": {"prefactor_THz": 1600.0, "log10_of_the_rate_per_second": {"HSE06": -2.3, "DD-PBE0": -3.1, "HISS": -5.0, "HSE06, relaxed": -2.3}, "range_in_decades": 2.7, "H's_rate_over_D's": 2.9}, "250 °C": {"prefactor_THz": 710.0, "log10_of_the_rate_per_second": {"HSE06": 2.3, "DD-PBE0": 1.8, "HISS": 0.5, "HSE06, relaxed": 2.4}, "range_in_decades": 1.9, "H's_rate_over_D's": 2.1}, "400 °C": {"prefactor_THz": 500.0, "log10_of_the_rate_per_second": {"HSE06": 5.0, "DD-PBE0": 4.5, "HISS": 3.5, "HSE06, relaxed": 5.0}, "range_in_decades": 1.5, "H's_rate_over_D's": 1.8}}, "notes": ["At the saddle, in r²SCAN, the highest filled level lies over the conduction edge or within 0.3 eV of it, so in a larger cell the band may take its electrons.", "At the end, in r²SCAN, the highest filled level lies over the conduction edge or within 0.3 eV of it, so in a larger cell the band may take its electrons."]}]}], "note_on_the_runs": "A run of rough relaxations has up to four, with the time of all and the steps of the longest.", "run_times": ["rough r²SCAN relaxations of a search, in our DFT code, 11 runs (175 atoms): 237 to 979 s each on 4 vCPUs (AMD EPYC, Intel Xeon).", "rough r²SCAN bands, with their saddles and descents, in our DFT code, 32 runs (175 atoms): 155 to 4,961 s each on 8 vCPUs (AMD EPYC, Intel Xeon).", "rough r²SCAN bands, with their saddles and descents, in our DFT code, 21 runs (175 atoms): 623 to 3,836 s each on 4 vCPUs (AMD EPYC, Intel Xeon).", "r²SCAN saddle search and single point, in our DFT code, 6 runs (175 atoms): 193 to 482 s each on 8 vCPUs (AMD EPYC, Intel Xeon).", "single points in HSE06, DD-PBE0, HISS, with the search for lower states, in our DFT code, 10 runs (175 atoms): 42 to 116 s each on one H100.", "HSE06 saddle search and single point, in our DFT code, 5 runs (175 atoms): 29 to 44 s each on one H100.", "r²SCAN relaxation and single point, in our DFT code, 5 runs (175 atoms): 160 to 407 s each on 8 vCPUs (AMD EPYC, Intel Xeon).", "HSE06 relaxation and single point, in our DFT code, 5 runs (175 atoms): 25 to 34 s each on one H100.", "the whole cell's rough r²SCAN force constants, by finite differences, in our DFT code, 11 runs (175 atoms): 188 to 276 s each on one H100.", "single points in r²SCAN, HSE06, DD-PBE0, HISS, with the search for lower states, in our DFT code, 8 runs (175 atoms): 40 to 65 s each on one H100."]}